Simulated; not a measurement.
{"material": "amorphous Zr₃₆Hf₂₆Nb₂₃Sr₁₅ oxide", "nominal_atomic_percent": {"Hf": 8.77, "Nb": 7.76, "O": 66.27, "Sr": 5.06, "Zr": 12.14}, "how_its_cells_were_made": "The learned potential PET-MAD-S 1.6 cooled 6 melts of about 101 atoms (starting temperature 3900 to 4400 K) at 85 to 96 K/ps, with its pressure corrected to DFT's, to 45% of their starting temperature, and then to 300 K in a few ps. VASP, in r²SCAN+rVV10 without spin, then relaxed each glass's atoms and volume at 0 K. Springs kept the hot anions from pairing. So fast a quench leaves more disorder than a real glass has, and the composition may really crystallise or unmix.", "cell": "Number 2 of 6. One cell's values scatter about the glass's.", "atoms_in_the_cell": {"Hf": 9, "Nb": 8, "O": 67, "Sr": 5, "Zr": 12}, "structure": {"method": "A learned potential's quench, last relaxed in r²SCAN+rVV10 by our DFT code.", "cubic_cell_side_angstrom": 11.084, "positions_angstrom": {"Hf": [[7.23, 6.52, 9.52], [5.25, 10.56, 1.31], [2.36, 0.49, 8.39], [5.83, 1.94, 8.87], [1.38, 5.83, 4.25], [7.3, 10.95, 4.09], [11.0, 6.08, 9.12], [6.85, 9.95, 9.4], [9.56, 9.05, 0.04]], "Nb": [[10.31, 0.74, 9.71], [1.65, 7.98, 7.45], [6.78, 2.97, 3.07], [2.02, 4.56, 0.79], [5.21, 6.67, 6.7], [7.4, 7.78, 3.13], [8.13, 0.99, 0.86], [3.57, 3.88, 8.46]], "O": [[3.63, 0.28, 6.76], [10.78, 9.95, 9.85], [3.14, 9.57, 4.84], [1.82, 6.98, 9.05], [10.57, 4.75, 7.63], [4.88, 3.0, 3.77], [10.55, 7.31, 10.89], [9.94, 0.16, 0.7], [3.1, 4.72, 10.14], [5.4, 6.57, 10.24], [9.55, 2.44, 5.76], [1.02, 1.18, 9.87], [9.21, 2.16, 10.6], [8.47, 7.47, 1.63], [8.0, 4.01, 3.86], [1.55, 6.86, 5.99], [1.02, 0.62, 3.02], [5.93, 4.44, 2.09], [5.29, 9.75, 10.61], [8.26, 10.65, 5.84], [1.22, 5.87, 2.02], [3.65, 5.84, 1.29], [10.84, 9.0, 1.73], [6.52, 0.96, 2.26], [10.25, 1.73, 8.09], [3.75, 9.2, 1.74], [3.75, 1.82, 9.09], [3.64, 3.37, 1.09], [8.92, 0.85, 2.95], [2.68, 4.28, 3.54], [5.36, 5.49, 5.26], [0.49, 4.72, 10.63], [3.74, 0.75, 1.58], [10.81, 7.65, 7.79], [8.0, 6.88, 4.56], [8.6, 11.03, 8.86], [9.04, 5.55, 9.52], [0.49, 4.17, 4.97], [10.81, 6.92, 3.85], [7.21, 5.03, 10.99], [7.4, 2.57, 7.78], [8.08, 8.31, 9.87], [1.2, 3.05, 1.66], [6.64, 1.1, 10.58], [6.11, 9.52, 2.96], [1.5, 9.84, 7.12], [6.87, 1.85, 4.81], [3.73, 8.04, 7.29], [9.73, 4.91, 1.67], [6.01, 0.09, 7.95], [2.73, 10.07, 9.53], [5.41, 3.77, 9.54], [6.8, 6.07, 7.59], [0.0, 10.04, 4.8], [3.2, 6.8, 3.9], [8.59, 9.38, 3.57], [4.81, 2.88, 7.07], [5.67, 7.0, 2.88], [7.69, 10.17, 0.6], [1.22, 1.28, 6.62], [6.15, 8.6, 8.05], [7.95, 2.87, 1.46], [5.48, 8.17, 5.41], [1.91, 3.49, 7.88], [3.98, 5.47, 7.54], [5.54, 10.86, 5.13], [3.04, 1.44, 4.51]], "Sr": [[8.05, 4.51, 6.21], [10.25, 3.03, 3.28], [3.56, 7.93, 10.53], [9.62, 8.38, 5.75], [1.75, 10.64, 0.61]], "Zr": [[9.01, 4.21, 0.01], [10.5, 6.77, 1.88], [10.43, 10.51, 3.03], [5.1, 4.81, 0.19], [1.77, 11.01, 5.24], [8.57, 1.17, 7.0], [4.45, 5.2, 3.35], [4.9, 9.73, 6.73], [0.2, 3.15, 6.71], [4.21, 8.49, 3.59], [4.8, 1.69, 5.48], [2.84, 2.23, 2.64]]}}, "density": {"method": "The volume that VASP's r²SCAN+rVV10 gave after the learned potential's quench.", "known_error": "It was 4% from the measured density (root mean square) in 45 oxide glasses and dense films.", "g_per_cm3": 6.04}, "thermal_conductivity": {"method": "Calculated by the harmonic theory of Allen and Feldman, in r²SCAN+rVV10 without spin, by our plane-wave PAW DFT code. That relaxed the cell's atoms again at its volume, to 0.003 eV/Å, and found its force constants by perturbation theory, at 500 eV and Γ. They were interpolated to 4×4×4 wavevectors, with the long-ranged forces of the Born charges. A mode's diffusivity sums its couplings to the others by the heat flux, and we gave that sum's delta function a Gaussian's standard deviation of 1.1 meV, which is four spacings of the lower half of the modes. The modes have Bose–Einstein statistics, and the structure is frozen at every temperature. Anharmonicity, the long free paths of sound waves, any electrons' heat and a film's interfaces are left out.", "known_error": "It usually reads low, and it failed its check on films. For about 55 bulk oxide glasses at room temperature, it gave a median 0.8 of the measured value, and 0.65 to 1.1 for eight in ten. About a quarter of those were measured as diffusivities, which we multiplied by our own heat capacities. For 19 oxide and nitride films the median was 0.8 too, but that range was 0.5 to 1.6, and it predicted the changes between one laboratory's films no better than assuming none. In–Zn and In–Ga–Zn oxides read 0.45 to 0.75, and no oxide of Hf or Zr could be checked. Other temperatures are nearly unchecked, and the cold values can be much lower still, as Si₃N₄'s was at 100 K.", "at_300_k_w_per_m_k": 0.806, "along_x_y_and_z_at_300_k_w_per_m_k": [0.844, 0.827, 0.747], "by_temperature_w_per_m_k": {"100 K": 0.415, "150 K": 0.565, "200 K": 0.673, "250 K": 0.751, "300 K": 0.806, "400 K": 0.876, "500 K": 0.914, "600 K": 0.938}}, "dielectric_response": {"method": "Perturbation theory in r²SCAN+rVV10 by our DFT code, on a shifted 2×2×2 mesh, with the ions' part from the harmonic modes at Γ. One soft mode can dominate that part in a cell.", "known_error": "These weren't themselves checked against measurements. In 356 oxide cells both constants were a median 2% above those of a method in VASP, whose static constant erred by about 25% against measured oxides. That one was 1.6 to 1.8 times too high for five of nine films with much La or Zr, and only 0.4 to 0.6 of the four highest measured constants, those of Nb₂O₅, SrTa₂O₆, LaLuO₃ and a bismuth borate.", "electronic_dielectric_constant": 4.33, "static_dielectric_constant": 19.5, "mean_born_charges_e": {"Hf": 4.99, "Nb": 5.65, "O": -2.46, "Sr": 2.69, "Zr": 5.11}}, "run_times": ["r²SCAN+rVV10 relaxation, perturbation theory with a field and Allen–Feldman sums in our DFT code (101 atoms): 681 s on 16 vCPUs (AMD EPYC)."]}